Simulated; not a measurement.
{"formula": "Ca2YNi4Ga2", "space_group": "C2/m", "property": "electric field gradients and quadrupole couplings", "method": {"name": "r²SCAN", "program": "our DFT code", "known_error": "In our tests on 74 crystals, 83 quadrupole couplings of various elements lay typically 10% from the measured ones, and within 25% four times in five, though small ones can be far off."}, "notes": ["The gradients are for atoms at rest. Vzz is the tensor's principal value of largest size. A coupling is the size of eQVzz/h, for the isotope's tabulated quadrupole moment Q (Stone, IAEA, INDC(NDS)-0833, 2021). A site's number counts its element's sites in the structure's order."], "caution": "Some of these results are doubtful; see the notes after them.", "structure": {"cell": {"a": 9.862, "b": 4.099, "c": 8.155, "beta": 100.8}, "sites": [["Ca", "4i", 0.3746, 0, 0.6159], ["Y", "2a", 0, 0, 0], ["Ni", "4i", 0.0853, 0, 0.6454], ["Ni", "4i", 0.2631, 0, 0.9165], ["Ga", "4i", 0.3216, 0, 0.2174]], "relaxed_in": "r²SCAN", "starting_structure": "a calculated one from the Open Quantum Materials Database"}, "values": {"sites": {"Ca": {"Vzz_1e21_V_per_m2": -2.27, "asymmetry": 0.71, "isotope": "43Ca", "quadrupole_coupling_size_MHz": 2.24, "highest_NQR_line_MHz": 0.455}, "Y": {"Vzz_1e21_V_per_m2": -9.66, "asymmetry": 0.38}, "Ni1": {"Vzz_1e21_V_per_m2": -4.35, "asymmetry": 0.8, "isotope": "61Ni", "quadrupole_coupling_size_MHz": 17.0, "highest_NQR_line_MHz": 9.39}, "Ni2": {"Vzz_1e21_V_per_m2": 4.47, "asymmetry": 0.14, "isotope": "61Ni", "quadrupole_coupling_size_MHz": 17.5, "highest_NQR_line_MHz": 8.78}, "Ga": {"Vzz_1e21_V_per_m2": 10.4, "asymmetry": 0.25, "Vzz_axis": "at 83° to its shortest bond (to Ni)", "isotope": "69Ga", "quadrupole_coupling_size_MHz": 43.1, "highest_NQR_line_MHz": 21.7}}}, "ground_state": {"method": "r²SCAN", "program": "our DFT code", "energy_above_hull_meV_per_atom": 48, "magnetic_order": "none"}, "notes_on_the_results": {"notes": ["By Löwdin's projections, Ga's p orbital along the axis of Vzz holds 0.89 electrons, and the two across it 0.95 each on average. These counts move charge from anions to cations, so they compare only between sites with like neighbours, and to about 0.03 electron. In our tests an imbalance of under 0.2 electron followed the gradient poorly.", "The gradient at Ni1 and Ni2 is less sure than the known error says. In our repeats of gradients over 0.3 × 10²¹ V/m² that passed our other checks, our DFT code's and VASP's sizes differed by over a quarter at 17 of 48 sites of Ni and 12 of 44 of Ir, against 4% of all others.", "At Ca, Y, Ni1 and Ni2, a coarser mesh of k-points may change the gradient by up to a quarter, or by 0.04 × 10²¹ V/m² where it is small.", "Where the asymmetry is near 1, Vzz's sign and axis say little."]}, "run_times": {"this_property": ["Our DFT code, r²SCAN single point with electric field gradients, 2 runs (9 atoms): 29 s (1,280 k-points) and 51 s (2,400 k-points) on 16 vCPUs (AMD EPYC).", "Our DFT code, r²SCAN single point (9 atoms, 576 k-points): 17 s on 16 vCPUs (AMD EPYC).", "Together these used 26 vCPU-minutes."]}}